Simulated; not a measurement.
{"formula": "Ga3AlSb4", "space_group": "P-43m", "property": "point defect", "of": {"defect": "Si on Ga's site"}, "method": {"name": "r²SCAN+rVV10 supercell at one k-point, searched from several starting structures in PBEsol, corrected for its size, and set against HSE06's band edges", "program": "VASP 6.6.1, with our DFT code for the band edges and the permittivity, and pydefect 0.10.1 for the correction", "known_error": "Twenty donors' levels were 0.15 eV from measured ones on average, but the seven deeper than 0.1 eV were 0.4 off and the worst 1.4; formation energies were 0.5 eV off for Schottky and Frenkel pairs, nearly all in halides, and a like calculation of neutral oxygen vacancies was 0.8 eV off."}, "notes": ["Charges from +1 to −1 were calculated, in a supercell of 48 atoms whose images lie 10.6 Å apart. There, at one mean-value k-point, away from Γ, VASP relaxed nine defect structures with PBEsol, and then, with r²SCAN+rVV10, the best at each charge that the defect held. A relaxation stops, often at its first step in the second functional, once it is predicted to gain under 4 meV more in the first or 8 meV in the second, and that gain is counted. One that runs out of steps may have up to 50 meV left. The size correction (after Kumagai and Oba) uses a static permittivity of 14.8.", "A DX centre isn't ruled out, since the search has missed that deep state of charge −1 in other such donors. Only the nearest neighbours are listed, so longer bonds may be left out.", "The remaining notes are on the crystal's structure and ground state.", "Without spin–orbit coupling, a narrow gap in r²SCAN+rVV10 of a compound of Sb, Te, Hg or Tl can be too wide as well as too narrow.", "With spin–orbit coupling a gap in r²SCAN+rVV10 is usually too narrow, so it needn't be nearer the real one than the gap without."], "values": {"host_band_gap_eV": 1.06, "stable_charges": [1, 0], "transition_levels": [{"charges": "+1/0", "above_valence_band_eV": 1.05, "below_conduction_band_eV": 0.01, "kind": "shallow donor"}], "formation_energy_with_fermi_level_at_valence_band_top_eV": {"+1": 0.28, "0": 1.33, "-1": 2.81}, "formation_energy_with_fermi_level_in_mid_gap_eV": 0.81, "growth_for_these_energies": {"favours_the_defect": "most", "chemical_potentials_from_elements_at_0_K_eV": {"Si": 0.0, "Ga": -0.41}, "in_equilibrium_with": ["elemental Sb", "elemental Si", "solid AlSb from the Materials Project"]}}, "structure": {"cell": {"a": 6.119}, "sites": [["Ga", "3c", 0, 0.5, 0.5], ["Al", "1a", 0, 0, 0], ["Sb", "4e", 0.2507, 0.2507, 0.2507]], "relaxed_in": "r²SCAN+rVV10", "starting_structure": "an ordered model of a disordered alloy, made by putting other elements into a structure from the Materials Project or the Crystallography Open Database and relaxing it with the learned potential PET-OMat"}, "ground_state": {"method": "r²SCAN+rVV10", "program": "our DFT code", "energy_above_hull_meV_per_atom": 2, "magnetic_order": "none"}, "notes_on_the_results": {"notes": ["Aligned by the mean electrostatic potential, HSE06's valence-band top lies 0.15 eV below r²SCAN+rVV10's, and its conduction-band bottom 0.20 eV above r²SCAN+rVV10's, whose gap is 0.71 eV with the supercell's settings. These values leave out spin–orbit coupling, which narrows the ground state's gap by 0.22 eV. Unless it is said below, a deep level stays put while those edges move, so its depth changes by that edge's shift.", "The level (+1/0) is shallow: no deeper state of its electron was found by a search that began in PBEsol, and a hydrogen-like model with a calculated band mass of 0.18 free-electron masses binds it by roughly 0.011 eV. No negative state was found to be stable in the gap (though the crossing (+1/−1) lies only 0.20 eV inside the conduction band).", "At a charge of +1, it has 4 Sb at 2.61 Å, where Ga had 4 Sb at 2.65 Å.", "At a charge of −1 it or the atoms near it can rearrange, but the best such structure that was found misses being stable by 0.42 eV where it comes nearest: it has 3 Sb at 2.64 Å, 1 Al at 2.98 Å and 1 Ga at 3.16 Å, where Ga had 4 Sb at 2.65 Å, and lies 1.7 Å off the site.", "These energies put the crystal 2 meV per atom above its competing phases of other formulas, which is within the functional's error, so it is taken as level with them, which narrows the chemical potentials' range or fixes them."]}, "run_times": {"this_property": ["Our DFT code, r²SCAN single point, 2 runs (8 atoms): 6 s (54 k-points) and 10 s (256 k-points) on 4 vCPUs (AMD EPYC).", "Our DFT code, r²SCAN single point with band energies, 3 runs (8 atoms, 5×5×5 k-mesh): from 6 s (bands at 4 k-points) to 12 s (bands at 36 k-points) on 4 vCPUs (AMD EPYC), summing to 27 s.", "Our DFT code, HSE06 single point with band energies (8 atoms, 5×5×5 k-mesh, bands at 2 k-points): 44 s on 16 vCPUs (AMD EPYC).", "Our DFT code, r²SCAN DFPT Γ-point phonons, permittivity and Born charges with their ground state (8 atoms, 256 k-points, 256-point k-mesh for the density and further k-points of its own for the field's response): 49 s on 16 vCPUs (AMD EPYC).", "pydefect, finite-size charge corrections, 8 runs: 2 to 3 s each on 4 vCPUs, summing to 17 s.", "Its runs, timed or not, include those on the perfect crystal, and any on an element, but not those behind its hull of competing phases."]}}